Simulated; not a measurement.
{"material": "amorphous Hf₉₀Si₁₀ oxide", "family": "amorphous high-κ oxides", "design": {"base": "Hf", "second": "Si", "second_percent": 10, "third": null, "third_percent": 0, "fourth": null, "fourth_percent": 0, "nitrogen": 0}, "nominal_atomic_percent": {"Hf": 30.0, "O": 66.67, "Si": 3.33}, "method": "One cell of this glass, which learned potentials quenched from the melt and DFT then relaxed. One cell's values scatter about the glass's. Springs kept the hot anions from pairing. So fast a quench leaves more disorder than a real glass has, and the composition may really crystallise or unmix. VASP then calculated the cells in r²SCAN+rVV10 at one k-point, without spin. A cell counts as relaxed if no force is over 0.15 eV/Å. A learned potential proposes how the ions follow a strain or a field, and directions in which it slides are pinned. That can leave one cell's modulus a fifth too high. The moduli are Voigt's averages, an upper bound. Neighbours are counted within 1.32 times the cation's usual distance to its three nearest anions, and their means are over the cations. The mean bond length averages each kind of bond's median. The formation energy is from the elements' crystals and molecules, whose runs had their own cutoff and k-meshes, with no correction. The electrons' responses are plain r²SCAN's. The spectrum is of independent electrons on a finer mesh, with the empty bands raised by HSE06's shift. Tauc's line is fitted where α is 30,000 to 200,000 per cm, and no gap is given where it ends well below the cells' lowest transitions. The index is at 633 nm, from ε∞ in a finite field, with that spectrum's dispersion.", "check_against_measurements": {"summary": "Against measurements on dense films and bulk glasses of oxides and oxynitrides, this method's mean error, and its root-mean-square error in a change, were: density 1% low and 5% (45 cases); Young's modulus 18% low and 21% (29 cases); index 1% high and 3% (34 cases); dielectric constant κ 3% low and 37% (76 cases); Tauc gap 13% low and 23% (31 cases, and 1 with no value). Over amorphous materials of all sorts, they were 1% high and 2% for 50 bond lengths, and 1% high and 13% for 53 coordination numbers. No formation energy or thermal conductivity was compared.", "properties": {"density": {"bar": "met", "least_change_taken_as_resolved": "12%"}, "Young's modulus": {"bar": "missed, with an error in a change of 21% (23% among films), against a bar of 11% and 64% for predicting no change", "least_change_taken_as_resolved": "26%"}, "refractive index": {"bar": "missed, with an error in a change of 4.1% among films, against a bar of 3.5% and 19% for predicting no change", "least_change_taken_as_resolved": "7%"}, "dielectric constant κ": {"bar": "missed, with an error in a change of 37% (45% among films), against a bar of 15% and 90% for predicting no change", "least_change_taken_as_resolved": "57%"}, "Tauc gap": {"bar": "missed, with an error in a change of 23%, against a bar of 9% and 39% for predicting no change", "least_change_taken_as_resolved": "26%"}, "mean bond length": {"bar": "missed, with an error in a change of 2.7% among films, against a bar of 2% and 22% for predicting no change", "least_change_taken_as_resolved": "4%"}, "mean coordination number": {"bar": "missed, with an error in a change of 13% (15% among films), against a bar of 10% and 69% for predicting no change", "least_change_taken_as_resolved": "17%"}}}, "atoms_in_the_cell": {"Hf": 30, "O": 68, "Si": 4}, "density_g_per_cm3": 8.455, "youngs_modulus_gpa": 134.337, "mean_coordination": 5.912, "mean_bond_length_angstrom": 2.061, "formation_energy_ev_per_atom": -3.621, "bulk_modulus_gpa": 114.059, "shear_modulus_gpa": 51.521, "failures": [], "structure_from_the_learned_potential": {"cubic_cell_side_angstrom": 10.915, "positions_angstrom": {"Hf": [[0.817, 1.763, 4.822], [5.467, 5.916, 2.744], [4.123, 8.383, 0.057], [0.14, 4.689, 3.398], [6.144, 5.504, 6.069], [3.331, 0.35, 2.505], [0.856, 4.74, 8.864], [8.48, 5.55, 8.734], [4.836, 8.672, 5.017], [2.997, 4.722, 0.757], [1.365, 9.475, 5.118], [9.629, 1.766, 9.676], [8.19, 3.911, 0.832], [5.475, 2.628, 2.36], [8.579, 6.7, 2.957], [0.385, 7.04, 0.186], [4.677, 1.92, 5.475], [1.59, 1.541, 8.018], [6.849, 10.881, 4.097], [7.415, 7.679, 0.038], [7.779, 8.595, 7.25], [4.659, 5.989, 8.944], [9.086, 2.937, 6.334], [2.87, 4.617, 6.238], [2.558, 7.488, 2.819], [10.667, 6.371, 6.226], [6.748, 0.81, 8.391], [6.948, 0.081, 0.766], [1.099, 10.183, 0.089], [1.867, 8.469, 7.897]], "O": [[6.899, 6.006, 4.225], [6.444, 9.891, 7.94], [8.823, 6.777, 6.904], [2.533, 2.281, 5.877], [8.75, 3.63, 9.803], [4.145, 4.335, 2.378], [1.889, 5.846, 10.297], [4.703, 4.055, 5.432], [3.453, 9.298, 3.163], [0.041, 1.845, 6.667], [6.453, 5.525, 8.17], [7.721, 5.613, 10.702], [10.103, 2.269, 0.809], [0.338, 2.826, 9.04], [5.547, 0.779, 10.093], [1.559, 0.902, 1.342], [5.063, 10.782, 5.247], [5.52, 0.393, 2.306], [9.532, 7.161, 1.096], [0.352, 0.455, 9.623], [4.262, 4.549, 10.197], [8.289, 0.044, 2.541], [5.86, 9.292, 0.381], [7.633, 4.213, 6.309], [10.606, 10.762, 5.089], [3.467, 7.907, 9.102], [6.271, 2.059, 4.164], [0.739, 8.563, 9.699], [10.327, 5.992, 9.657], [1.537, 3.423, 0.45], [1.47, 6.217, 7.483], [10.154, 4.645, 7.393], [1.026, 8.016, 3.899], [0.922, 2.805, 2.881], [8.061, 9.628, 5.349], [2.389, 3.737, 7.922], [1.746, 10.454, 7.427], [3.996, 1.939, 0.923], [1.357, 5.126, 5.014], [8.485, 1.883, 7.962], [3.354, 10.437, 0.181], [10.23, 3.236, 4.651], [1.347, 5.853, 2.028], [8.39, 1.134, 5.474], [6.868, 7.049, 1.89], [3.795, 1.934, 3.529], [9.138, 8.562, 3.231], [4.131, 6.857, 4.067], [6.175, 9.065, 3.674], [8.074, 0.543, 10.064], [10.678, 9.913, 1.485], [1.891, 0.226, 4.023], [2.014, 8.347, 0.964], [7.075, 2.178, 1.072], [6.122, 7.673, 6.262], [5.511, 1.836, 7.262], [9.401, 4.793, 2.205], [5.574, 7.151, 10.22], [3.091, 1.41, 9.305], [9.199, 10.135, 7.435], [8.314, 9.393, 0.718], [4.175, 5.927, 6.982], [9.913, 6.073, 4.383], [2.978, 8.646, 6.063], [0.316, 8.297, 6.511], [8.104, 7.66, 9.075], [3.997, 6.751, 1.359], [6.624, 4.352, 2.108]], "Si": [[9.202, 9.653, 2.067], [9.19, 10.683, 5.924], [0.745, 2.325, 1.313], [4.007, 1.002, 10.513]]}}, "structure_relaxed_by_dft": {"cubic_cell_side_angstrom": 10.879, "positions_angstrom": {"Hf": [[0.817, 1.762, 4.783], [5.438, 5.896, 2.748], [4.108, 8.349, 0.066], [0.126, 4.677, 3.372], [6.12, 5.509, 6.074], [3.331, 0.345, 2.502], [0.866, 4.713, 8.841], [8.442, 5.501, 8.686], [4.812, 8.648, 5.014], [2.996, 4.703, 0.768], [1.354, 9.464, 5.145], [9.607, 1.732, 9.623], [8.16, 3.891, 0.813], [5.462, 2.628, 2.353], [8.526, 6.673, 2.954], [0.384, 6.997, 0.187], [4.661, 1.92, 5.465], [1.592, 1.527, 7.965], [6.826, 10.847, 4.089], [7.391, 7.648, 0.032], [7.761, 8.563, 7.232], [4.613, 5.955, 8.931], [9.067, 2.947, 6.307], [2.869, 4.619, 6.199], [2.537, 7.466, 2.827], [10.632, 6.358, 6.188], [6.737, 0.802, 8.362], [6.926, 0.079, 0.762], [1.11, 10.139, 0.086], [1.847, 8.404, 7.876]], "O": [[6.879, 5.973, 4.22], [6.401, 9.846, 7.903], [8.786, 6.744, 6.866], [2.533, 2.263, 5.861], [8.732, 3.607, 9.751], [4.124, 4.313, 2.398], [1.92, 5.832, 10.248], [4.698, 4.05, 5.413], [3.458, 9.253, 3.149], [0.038, 1.856, 6.626], [6.41, 5.524, 8.167], [7.694, 5.588, 10.655], [10.062, 2.238, 0.792], [0.344, 2.802, 8.993], [5.537, 0.774, 10.059], [1.566, 0.901, 1.321], [5.028, 10.747, 5.232], [5.505, 0.39, 2.307], [9.49, 7.146, 1.083], [0.377, 0.436, 9.561], [4.28, 4.502, 10.198], [8.266, 0.056, 2.55], [5.842, 9.262, 0.367], [7.624, 4.237, 6.368], [10.56, 10.748, 5.062], [3.449, 7.881, 9.079], [6.251, 2.059, 4.156], [0.735, 8.53, 9.662], [10.295, 5.954, 9.628], [1.51, 3.427, 0.415], [1.472, 6.221, 7.461], [10.149, 4.624, 7.35], [1.024, 7.974, 3.938], [0.92, 2.801, 2.853], [8.04, 9.59, 5.334], [2.404, 3.744, 7.89], [1.722, 10.415, 7.326], [3.98, 1.943, 0.919], [1.342, 5.112, 4.987], [8.467, 1.881, 7.925], [3.347, 10.406, 0.168], [10.177, 3.219, 4.607], [1.329, 5.84, 2.003], [8.337, 1.138, 5.455], [6.823, 7.029, 1.882], [3.778, 1.934, 3.519], [9.112, 8.525, 3.232], [4.102, 6.826, 4.074], [6.166, 9.016, 3.673], [8.054, 0.519, 10.022], [10.651, 9.898, 1.489], [1.888, 0.219, 4.004], [2.009, 8.327, 0.964], [7.041, 2.168, 1.055], [6.11, 7.649, 6.249], [5.495, 1.843, 7.25], [9.367, 4.784, 2.176], [5.542, 7.106, 10.203], [3.091, 1.412, 9.247], [9.158, 10.132, 7.433], [8.285, 9.362, 0.73], [4.156, 5.929, 6.959], [9.865, 6.046, 4.361], [2.966, 8.594, 6.057], [0.275, 8.283, 6.507], [8.082, 7.628, 9.038], [3.969, 6.708, 1.369], [6.607, 4.347, 2.098]], "Si": [[9.18, 9.623, 2.075], [9.152, 10.662, 5.91], [0.742, 2.314, 1.288], [3.995, 1.009, 10.467]]}}, "run_times": ["melt and quench on the learned potential PET-MAD-S 1.6 (with VASP's single points, to correct its pressure), 6 runs (99 to 102 atoms): 4,457 to 9,176 s each on 4 vCPUs (AMD EPYC, Intel Xeon).", "r²SCAN+rVV10 relaxation in VASP, 6 runs (99 to 102 atoms): 257 to 559 s each on 16 vCPUs (AMD EPYC, Intel Xeon).", "r²SCAN response to a field in VASP, 4 runs (99 to 102 atoms): 782 to 2,155 s each on 16 vCPUs (AMD EPYC, Intel Xeon).", "r²SCAN+rVV10 force constants in VASP, 4 runs (99 to 102 atoms): 500 to 1,377 s each on 16 vCPUs (AMD EPYC, Intel Xeon).", "r²SCAN+rVV10 elastic constants in VASP, 5 runs (99 to 102 atoms): 797 to 1,768 s each on 16 vCPUs (AMD EPYC, Intel Xeon).", "HSE06 levels in VASP, 4 runs (99 to 102 atoms): 162 to 209 s each on 16 vCPUs (AMD EPYC, Intel Xeon).", "r²SCAN optical spectrum in VASP, 4 runs (99 to 102 atoms): 736 to 993 s each on 16 vCPUs (AMD EPYC).", "r²SCAN+rVV10 elastic constants in VASP, with no result: 864 s on 16 vCPUs (AMD EPYC)."]}